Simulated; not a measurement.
{"formula": "Sc4Hf3Zr", "space_group": "C2/m", "property": "orbital make-up of the electronic states", "method": {"name": "r²SCAN, with Löwdin's projections of the states", "program": "our DFT code", "known_error": "In our tests on 61 crystals, our DFT code and VASP agreed within 0.05 eV on a centre and 1 point on a share nine times in ten, but another choice of orbitals often changes a share by 10 to 60% of itself, and typically moves a centre by 0.1 eV, or by 0.3 for an early metal's d and 0.7 for a metal's p."}, "notes": ["Our DFT code projects the states on free atoms' orbitals, made orthogonal by Löwdin's method, and our own script averages over energy, so counts and shares are approximate.", "A shell's centre is the mean energy of the middle 80% of its filled states, over all its element's atoms, and its marks are the means around their 10% and 90% points. Its count includes its share of the bonds, so a formally empty shell has one too.", "Energies are from the Fermi level, and states are counted down to −17 eV. A shell may have gaps between its marks, so its centre is a mean and needn't be a level. Weight in a distant band can pull a mark far out, and the centre too.", "Densities of states are of both spins, and are converged to about 5%, except beside narrow peaks and in dips. Those at the Fermi level are averaged over about 0.1 eV, so beside a steep edge they take in its tail.", "The rest of the states lies in shells that aren't named, such as most elements' outer s, or in no orbital, as between the atoms. Most metals' empty p shells aren't projected on, so their neighbours' counts and shares take in part of that weight.", "The d shell of Sc is wide enough to take in part of the neighbours' states, so its weight in the filled states and at the Fermi level can be too high.", "These states are calculated without spin–orbit coupling, which would split Hf 5d."], "caution": "The crystal's structure or ground state is in some doubt; see the notes after the results.", "values": {"filled_shells": {"Sc 3d": {"electrons_per_atom": 1.8, "centre_eV": -1.0, "lower_mark_eV": -2.4, "upper_mark_eV": -0.2}, "Hf 5d": {"electrons_per_atom": 3.1, "centre_eV": -1.22, "lower_mark_eV": -2.6, "upper_mark_eV": -0.2}, "Zr 4d": {"electrons_per_atom": 3.2, "centre_eV": -1.18, "lower_mark_eV": -2.5, "upper_mark_eV": -0.2}}, "states_at_the_fermi_level_per_eV_per_atom": 1.37, "mean_states_per_eV_per_atom_in_ranges_from_the_fermi_level": {"−1.5 to 0 eV": 1.25, "−0.3 to 0 eV": 1.48, "0 to 0.3 eV": 1.22, "0 to 1.5 eV": 1.26}, "shares_at_the_fermi_level_percent": {"Sc 3d": 36, "Hf 5d": 32, "Zr 4d": 12, "the rest": 20}, "states_at_the_fermi_level_per_eV_per_atom_of_its_element": {"Sc 3d": 0.98, "Hf 5d": 1.16, "Zr 4d": 1.35}}, "structure": {"cell": {"a": 21.473, "b": 3.223, "c": 5.595, "beta": 105.06}, "sites": [["Sc", "4i", 0.1258, 0, 0.7934], ["Sc", "4i", 0.375, 0, 0.7085], ["Hf", "2a", 0, 0, 0], ["Hf", "4i", 0.2494, 0, 0.2441], ["Zr", "2d", 0, 0.5, 0.5]], "relaxed_in": "r²SCAN", "starting_structure": "a calculated one from the Alexandria database"}, "ground_state": {"method": "r²SCAN", "program": "our DFT code", "energy_above_hull_meV_per_atom": 74, "magnetic_order": "ferromagnetic", "kind_of_order_is_decided_in_this_method": false}, "notes_on_the_results": {"notes": ["Within 1.5 eV of the Fermi level the density of states, per eV and atom and averaged over about 0.1 eV, is highest (1.52) at −0.10 eV. Within 1.5 eV of the Fermi level it is lowest (0.87) at the lower end of that range.", "The remaining notes are on the crystal's structure and ground state.", "The magnetic order is undecided, since the lowest states are too close to rank with confidence. DFT often gives a metal weak moments that the real one lacks, so this one's may not be real."]}, "run_times": {"this_property": ["Our DFT code, r²SCAN single point with density of states (8 atoms, 847 k-points, 5,292-point k-mesh for the density of states, spin-polarised): 4.7 min on 16 vCPUs (AMD EPYC)."]}}